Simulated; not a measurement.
{"formula": "NaAc2OsO6", "space_group": "P2_1/c", "property": "effective masses", "method": {"name": "r²SCAN without spin–orbit coupling or phonons, as the bare bands' conductivity masses, averaged over each edge's carriers at 300 K", "program": "The DFT code and BoltzTraP2 26.3.1"}, "notes": ["A carrier's mass is the harmonic mean over directions.", "The distance to the next band is the least at one k-point, among the states within 0.1 eV of the edge.", "The masses are averaged over magnetic domains.", "Spin–orbit coupling on its heavy atoms can change the masses markedly.", "The moments are held in their order, which a real crystal may have lost at 300 K. Another order, even of nearly the same energy, can halve or double a heavy mass.", "The remaining notes are on the crystal's structure and ground state.", "With spin–orbit coupling a gap in r²SCAN is usually too narrow, so it needn't be nearer the real one than the gap without.", "The magnetic orders were compared without spin–orbit coupling, which is strong on Os, and can change which is lowest.", "r²SCAN can choose the wrong magnetic order, or give one to a crystal that really has none."], "caution": "Some of these results are doubtful; see the notes after them.", "values": {"electron_mass_mₑ": 3.9, "electron_masses_by_direction_mₑ": {"at 26° from [101]": 2.3, "along b": 4.9, "at 10° from [10−1]": 7.3}, "electron_density_of_states_mass_mₑ": 3.9, "effective_density_of_conduction_states_at_300_K_per_cm3": 1.9e+20, "distance_to_the_next_conduction_band_of_its_spin_eV": 0.07, "hole_mass_mₑ": 4.1, "hole_masses_by_direction_mₑ": {"at 26° from [101]": 2.6, "along b": 4.7, "at 9° from [10−1]": 7.0}, "hole_density_of_states_mass_mₑ": 4.6, "effective_density_of_valence_states_at_300_K_per_cm3": 2.4e+20, "distance_to_the_next_valence_band_of_its_spin_eV": 0.02}, "structure": {"cell": {"a": 5.771, "b": 5.951, "c": 10.022, "beta": 125.08}, "sites": [["Na", "2a", 0, 0, 0], ["Ac", "4e", 0.2387, 0.0514, 0.749], ["Os", "2d", 0.5, 0, 0.5], ["O", "4e", 0.1818, 0.1857, 0.4585], ["O", "4e", 0.2692, 0.7266, 0.4512], ["O", "4e", 0.3538, 0.0276, 0.2685]], "relaxed_in": "r²SCAN", "starting_structure": "a calculated one from the Alexandria database"}, "ground_state": {"method": "r²SCAN", "program": "dft", "energy_above_hull_meV_per_atom": 0, "magnetic_order": "antiferromagnetic"}, "notes_on_the_results": {"notes": ["The gap of these bands, 1.35 eV, is well under HSE06's, 2.56, so their edges may be other states than the real ones, or have other shapes.", "The magnetic cell is twice as large as the crystal's primitive cell. That folds the bands, so the next band can be the same one, brought from another wavevector.", "The remaining notes are on the crystal's structure and ground state.", "The ground state's band edges weren't searched for again with spin–orbit coupling, so its gap with that may be too wide.", "Without a U, the gap in r²SCAN of a compound with moments on an open d shell can be several times too narrow."], "on_the_method": {"known_error": "We have no test on magnets or on bands as narrow as its electrons' and holes', whose masses depend strongly on the functional, and whose real carriers often hop as small polarons."}}, "run_times": {"this_property": ["r²SCAN single point with band energies, 5 runs (40 atoms, 80 k-points, spin-polarised): from 3.8 min (bands at 50 k-points) to 14 min (bands at 320 k-points) on 16 vCPUs (Intel Xeon), summing to 51 min.", "BoltzTraP2, band interpolation and Boltzmann transport (40 atoms, 24 bands, 567 irreducible k-points): 9 s on 4 vCPUs (AMD EPYC).", "Together these used 14 vCPU-hours."]}}